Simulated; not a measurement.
{"formula": "TiV6Mo5", "space_group": "Cmmm", "property": "Bader charges", "method": {"name": "r²SCAN, with Bader's analysis of the density", "program": "our DFT code", "known_error": "In our tests on over 100 crystals, our DFT code's and VASP's mean charges of an element differed by 0.01 e in the median, and by about 0.3 e at most, in perchlorates, where our DFT code's match a calculation with all the electrons."}, "notes": ["Sites are numbered by element in the order of the structure's list, and are given only where an element's atoms differ by 0.05 e or more.", "A Bader charge is not an oxidation state: in a salt it's usually smaller, and in an alloy it also counts how the atoms share the space.", "Our own script averages the atoms' charges, and gives any maximum of the density on a bond between two like atoms of a non-metal or metalloid to those atoms.", "Electrons between the atoms, as in an electride, count as an atom's unless the density has a maximum there."], "caution": "The crystal's structure or ground state is in some doubt; see the notes after the results.", "structure": {"cell": {"a": 4.329, "b": 13.03, "c": 6.132}, "sites": [["Ti", "2a", 0, 0, 0], ["V", "4l", 0, 0.5, 0.2561], ["V", "8n", 0, 0.1692, 0.2526], ["Mo", "2d", 0, 0, 0.5], ["Mo", "4i", 0, 0.3358, 0], ["Mo", "4j", 0, 0.3331, 0.5]], "relaxed_in": "r²SCAN", "starting_structure": "a calculated one from the Alexandria database"}, "values": {"mean_charges_e": {"Ti": 1.02, "V": 0.52, "Mo": -0.82}, "charges_of_unlike_sites_e": {"V1": 0.45, "V2": 0.55, "Mo1": -0.92, "Mo2": -0.96, "Mo3": -0.64}, "mean_basin_volumes_Å3": {"Ti": 10.8, "V": 11.4, "Mo": 18.7}}, "ground_state": {"method": "r²SCAN", "program": "our DFT code", "energy_above_hull_meV_per_atom": 24, "magnetic_order": "ferromagnetic", "kind_of_order_is_decided_in_this_method": false}, "notes_on_the_results": {"notes": ["The remaining notes are on the crystal's structure and ground state.", "The magnetic order is undecided, since the lowest states are too close to rank with confidence. DFT often gives a metal weak moments that the real one lacks, so this one's may not be real."]}, "run_times": {"this_property": ["Our DFT code, r²SCAN single point with Bader charges (12 atoms, 540 k-points, spin-polarised): 49 s on 16 vCPUs (AMD EPYC)."]}}